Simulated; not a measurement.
{"material": "amorphous Ta₈₇Te₁₃ oxide", "family": "optical oxide films and glasses", "design": {"base": "Ta", "second": "Te", "second_percent": 13, "third": null, "third_percent": 0, "fourth": null, "fourth_percent": 0}, "nominal_atomic_percent": {"O": 70.89, "Ta": 25.33, "Te": 3.78}, "method": "One cell of this glass, which learned potentials quenched from the melt and DFT then relaxed. One cell's values scatter about the glass's. Springs kept the hot anions from pairing. So fast a quench leaves more disorder than a real glass has, and the composition may really crystallise or unmix. VASP then calculated the cells in r²SCAN+rVV10 at one k-point, without spin. A cell counts as relaxed if no force is over 0.15 eV/Å. A learned potential proposes how the ions follow a strain or a field, and directions in which it slides are pinned. That can leave one cell's modulus a fifth too high. The moduli are Voigt's averages, an upper bound. Neighbours are counted within 1.32 times the cation's usual distance to its three nearest anions, and their means are over the cations. The mean bond length averages each kind of bond's median. The formation energy is from the elements' crystals and molecules, whose runs had their own cutoff and k-meshes, with no correction. The electrons' responses are plain r²SCAN's. The spectrum is of independent electrons on a finer mesh, with the empty bands raised by HSE06's shift. Tauc's line is fitted where α is 30,000 to 200,000 per cm, and no gap is given where it ends well below the cells' lowest transitions. The index is at 633 nm, from ε∞ in a finite field, with that spectrum's dispersion.", "check_against_measurements": {"summary": "Against measurements on dense films and bulk glasses of oxides and oxynitrides, this method's mean error, and its root-mean-square error in a change, were: density 1% low and 5% (45 cases); Young's modulus 18% low and 21% (29 cases); index 1% high and 3% (34 cases); dielectric constant κ 3% low and 37% (76 cases); Tauc gap 13% low and 23% (31 cases, and 1 with no value). Over amorphous materials of all sorts, they were 1% high and 2% for 50 bond lengths, and 1% high and 13% for 53 coordination numbers. No formation energy or thermal conductivity was compared.", "properties": {"density": {"bar": "met", "least_change_taken_as_resolved": "12%"}, "Young's modulus": {"bar": "missed, with an error in a change of 21% (23% among films), against a bar of 11% and 64% for predicting no change", "least_change_taken_as_resolved": "26%"}, "refractive index": {"bar": "missed, with an error in a change of 4.1% among films, against a bar of 3.5% and 19% for predicting no change", "least_change_taken_as_resolved": "7%"}, "dielectric constant κ": {"bar": "missed, with an error in a change of 37% (45% among films), against a bar of 15% and 90% for predicting no change", "least_change_taken_as_resolved": "57%"}, "Tauc gap": {"bar": "missed, with an error in a change of 23%, against a bar of 9% and 39% for predicting no change", "least_change_taken_as_resolved": "26%"}, "mean bond length": {"bar": "missed, with an error in a change of 2.7% among films, against a bar of 2% and 22% for predicting no change", "least_change_taken_as_resolved": "4%"}, "mean coordination number": {"bar": "missed, with an error in a change of 13% (15% among films), against a bar of 10% and 69% for predicting no change", "least_change_taken_as_resolved": "17%"}}}, "atoms_in_the_cell": {"O": 71, "Ta": 26, "Te": 3}, "density_g_per_cm3": 7.137, "youngs_modulus_gpa": 81.38, "mean_coordination": 5.448, "mean_bond_length_angstrom": 1.949, "formation_energy_ev_per_atom": -2.862, "bulk_modulus_gpa": 47.83, "shear_modulus_gpa": 33.45, "failures": [], "structure_from_the_learned_potential": {"cubic_cell_side_angstrom": 11.354, "positions_angstrom": {"O": [[10.661, 5.503, 5.72], [7.396, 5.997, 10.561], [2.192, 8.737, 1.841], [5.902, 1.268, 3.611], [5.452, 0.253, 0.805], [7.895, 11.259, 4.988], [2.009, 4.537, 4.999], [10.562, 6.174, 10.331], [3.979, 2.294, 2.105], [1.705, 1.517, 5.446], [7.07, 3.751, 9.171], [4.044, 2.676, 5.304], [8.245, 0.841, 2.039], [9.628, 8.92, 10.416], [8.849, 5.841, 3.496], [0.763, 9.026, 8.962], [9.202, 9.101, 6.213], [7.761, 0.926, 7.582], [1.671, 11.004, 3.769], [8.183, 6.661, 5.858], [10.719, 2.701, 5.045], [6.683, 7.151, 3.627], [4.125, 7.317, 2.98], [10.133, 10.896, 8.231], [10.118, 3.047, 1.875], [3.33, 9.678, 9.619], [5.456, 3.178, 11.255], [9.666, 2.469, 7.858], [2.326, 10.687, 6.83], [0.386, 1.827, 0.349], [4.052, 4.609, 3.413], [4.826, 11.278, 7.54], [2.33, 5.904, 2.026], [0.483, 10.014, 0.252], [10.083, 8.042, 3.544], [1.257, 7.043, 4.287], [4.634, 8.649, 0.714], [6.264, 6.975, 7.894], [1.259, 6.586, 8.266], [3.465, 9.281, 4.903], [11.292, 5.127, 2.847], [0.909, 4.198, 10.203], [11.038, 0.399, 2.408], [6.991, 1.053, 9.903], [9.874, 0.141, 10.923], [3.968, 6.744, 5.386], [1.179, 2.56, 3.044], [7.968, 9.548, 2.643], [4.306, 0.616, 9.943], [1.382, 0.162, 9.536], [7.485, 9.88, 7.727], [5.626, 9.941, 3.47], [6.095, 9.868, 9.955], [8.638, 7.348, 1.004], [3.52, 4.551, 7.184], [6.154, 8.551, 5.863], [6.561, 3.927, 3.578], [4.758, 5.348, 9.097], [10.511, 0.121, 5.396], [2.965, 11.21, 0.843], [8.382, 3.967, 5.691], [9.832, 4.984, 8.095], [3.632, 7.613, 7.809], [2.74, 1.914, 7.924], [0.727, 3.851, 7.392], [8.693, 7.461, 8.604], [5.911, 5.268, 5.916], [4.805, 5.849, 0.432], [2.536, 7.219, 10.762], [9.109, 2.52, 10.814], [2.715, 2.459, 10.83]], "Ta": [[7.69, 7.955, 7.059], [3.014, 0.144, 8.453], [8.365, 7.736, 2.778], [8.218, 2.321, 9.181], [4.726, 6.114, 7.201], [7.384, 5.25, 4.702], [10.869, 10.193, 9.887], [2.34, 8.017, 9.099], [6.407, 11.185, 8.544], [0.158, 5.238, 8.833], [9.118, 10.891, 6.596], [4.921, 2.947, 3.671], [4.658, 10.21, 11.106], [1.53, 10.4, 1.708], [2.864, 5.975, 3.979], [2.445, 3.309, 6.363], [0.232, 1.211, 4.219], [9.75, 1.332, 1.02], [7.134, 11.218, 3.336], [4.305, 1.782, 0.328], [10.86, 6.374, 4.118], [3.494, 7.056, 1.112], [5.882, 4.9, 10.43], [10.068, 3.768, 6.504], [5.104, 8.39, 4.359], [8.987, 7.113, 10.423]], "Te": [[1.03, 2.209, 9.95], [3.109, 11.134, 5.126], [0.553, 3.708, 1.708]]}}, "structure_relaxed_by_dft": {"cubic_cell_side_angstrom": 11.313, "positions_angstrom": {"O": [[10.612, 5.53, 5.847], [7.373, 5.995, 10.521], [2.205, 8.719, 1.834], [5.857, 1.268, 3.596], [5.456, 0.225, 0.81], [7.845, 11.226, 4.933], [1.982, 4.517, 5.003], [10.576, 6.172, 10.317], [3.968, 2.284, 2.086], [1.698, 1.515, 5.435], [7.009, 3.745, 9.1], [4.033, 2.661, 5.303], [8.203, 0.858, 1.993], [9.555, 8.921, 10.366], [8.842, 5.811, 3.487], [0.756, 9.002, 8.878], [9.148, 9.112, 6.182], [7.643, 0.951, 7.532], [1.67, 10.978, 3.751], [8.154, 6.666, 5.812], [10.698, 2.73, 4.981], [6.652, 7.126, 3.606], [4.09, 7.268, 2.972], [10.077, 10.874, 8.194], [10.087, 3.072, 1.9], [3.304, 9.645, 9.606], [5.464, 3.16, 11.218], [9.63, 2.33, 7.729], [2.299, 10.646, 6.791], [0.403, 1.877, 0.371], [3.988, 4.586, 3.403], [4.781, 11.186, 7.465], [2.26, 5.902, 2.034], [0.481, 9.954, 0.24], [10.039, 8.037, 3.588], [1.226, 7.06, 4.353], [4.655, 8.58, 0.738], [6.268, 6.947, 7.896], [1.272, 6.53, 8.212], [3.429, 9.248, 4.868], [11.281, 5.067, 3.0], [0.979, 4.178, 10.16], [10.99, 0.409, 2.384], [7.037, 1.055, 9.897], [9.895, 0.198, 10.857], [3.955, 6.726, 5.368], [1.204, 2.558, 3.01], [7.928, 9.514, 2.602], [4.41, 0.586, 9.839], [1.362, 0.154, 9.504], [7.442, 9.865, 7.727], [5.581, 9.903, 3.438], [6.096, 9.792, 9.936], [8.672, 7.306, 1.003], [3.504, 4.552, 7.169], [6.129, 8.507, 5.845], [6.54, 3.934, 3.523], [4.701, 5.36, 9.083], [10.448, 0.172, 5.379], [2.968, 11.165, 0.794], [8.346, 3.94, 5.681], [9.76, 4.79, 8.193], [3.646, 7.639, 7.761], [2.728, 1.899, 7.92], [0.718, 3.805, 7.363], [8.735, 7.392, 8.532], [5.895, 5.248, 5.902], [4.772, 5.802, 0.445], [2.518, 7.192, 10.712], [9.107, 2.573, 10.746], [2.732, 2.374, 10.747]], "Ta": [[7.674, 7.956, 7.043], [3.007, 0.116, 8.42], [8.351, 7.71, 2.767], [8.199, 2.338, 9.113], [4.717, 6.106, 7.185], [7.368, 5.227, 4.684], [10.834, 10.167, 9.829], [2.312, 7.964, 9.028], [6.332, 11.168, 8.552], [0.154, 5.191, 8.826], [9.035, 10.909, 6.572], [4.9, 2.959, 3.657], [4.643, 10.126, 11.067], [1.525, 10.375, 1.691], [2.803, 5.968, 3.984], [2.443, 3.276, 6.357], [0.229, 1.21, 4.186], [9.713, 1.382, 0.993], [7.084, 11.181, 3.279], [4.32, 1.752, 0.327], [10.792, 6.369, 4.212], [3.464, 7.018, 1.098], [5.865, 4.889, 10.382], [10.047, 3.722, 6.485], [5.081, 8.336, 4.333], [8.979, 7.092, 10.376]], "Te": [[1.03, 2.185, 9.922], [3.108, 11.088, 5.105], [0.549, 3.748, 1.742]]}}, "run_times": ["melt and quench on the learned potential PET-MAD-S 1.6 (with VASP's single points, to correct its pressure), 6 runs (100 to 103 atoms): 7,101 to 8,762 s each on 4 vCPUs (AMD EPYC).", "r²SCAN+rVV10 relaxation in VASP, 6 runs (100 to 103 atoms): 614 to 2,279 s each on 16 vCPUs (AMD EPYC).", "r²SCAN response to a field in VASP, 4 runs (103 atoms): 1,470 to 2,846 s each on 16 vCPUs (AMD EPYC, Intel Xeon).", "r²SCAN response to a field in VASP (again, by damped steps, as the Born charges had missed their sum rule), 2 runs (103 atoms): 2,002 to 4,770 s each on 16 vCPUs (AMD EPYC, Intel Xeon).", "r²SCAN+rVV10 force constants in VASP, 4 runs (103 atoms): 467 to 2,067 s each on 16 vCPUs (AMD EPYC, Intel Xeon).", "r²SCAN+rVV10 elastic constants in VASP, 6 runs (100 to 103 atoms): 840 to 1,415 s each on 16 vCPUs (AMD EPYC, Intel Xeon).", "HSE06 levels in VASP, 4 runs (103 atoms): 321 to 440 s each on 16 vCPUs (AMD EPYC, Intel Xeon).", "r²SCAN optical spectrum in VASP, 4 runs (103 atoms): 964 to 1,613 s each on 16 vCPUs (AMD EPYC)."]}